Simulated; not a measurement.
{"material": "amorphous Co₈₉Zr₁₁", "nominal_atomic_percent": {"Co": 89.0, "Zr": 11.0}, "how_its_cells_were_made": "The learned potential PET-OMat-S 1.0 cooled 4 melts of about 100 atoms (starting temperature 1800 to 1900 K) at 14 to 45 K/ps, with its pressure corrected to DFT's, to 45% of their starting temperature, and then to 300 K in a few ps. VASP, in r²SCAN at one k-point, with collinear spin from a ferromagnetic start, then relaxed each glass's atoms and volume at 0 K. So fast a quench leaves more disorder than a real glass has, and the composition may really crystallise or unmix.", "cell": "Number 4 of 4. One cell's values scatter about the glass's.", "atoms_in_the_cell": {"Co": 90, "Zr": 11}, "structure": {"method": "A learned potential's quench, relaxed in r²SCAN by VASP.", "cubic_cell_side_angstrom": 10.694, "positions_angstrom": {"Co": [[2.28, 2.13, 6.85], [0.2, 1.52, 2.66], [6.94, 3.02, 4.1], [9.1, 10.58, 6.83], [10.17, 2.75, 9.76], [7.91, 1.47, 5.57], [10.35, 9.26, 8.34], [8.66, 7.12, 4.96], [0.35, 7.1, 9.25], [1.23, 10.53, 6.59], [7.59, 3.58, 6.61], [8.16, 8.46, 6.79], [4.15, 8.94, 9.31], [9.56, 3.14, 4.39], [4.94, 6.37, 7.66], [3.05, 0.44, 10.22], [8.69, 7.72, 9.31], [1.31, 7.96, 6.89], [0.22, 5.38, 0.53], [6.18, 8.22, 8.16], [2.08, 5.08, 9.71], [3.3, 0.67, 4.94], [2.55, 5.36, 3.89], [9.85, 7.02, 7.14], [1.89, 7.33, 0.24], [6.65, 4.42, 0.06], [2.33, 0.45, 2.19], [3.24, 9.2, 0.83], [8.94, 9.52, 0.12], [4.68, 0.21, 2.58], [5.25, 8.5, 1.9], [8.46, 1.26, 3.22], [1.89, 7.83, 4.47], [9.61, 4.87, 6.28], [5.16, 10.59, 0.36], [1.14, 3.48, 8.39], [4.21, 3.94, 10.58], [0.65, 4.13, 3.08], [7.36, 4.93, 2.43], [7.24, 0.48, 10.32], [0.66, 10.27, 0.3], [2.83, 6.13, 6.06], [1.12, 0.92, 8.8], [10.31, 7.77, 0.86], [3.93, 2.05, 1.15], [7.95, 5.0, 4.65], [5.53, 10.62, 8.6], [10.32, 8.15, 3.55], [7.5, 6.08, 7.11], [6.84, 6.3, 9.4], [1.3, 10.17, 4.19], [1.02, 6.51, 2.5], [9.54, 5.84, 2.91], [1.0, 5.6, 7.52], [1.25, 1.96, 4.71], [6.26, 7.66, 5.8], [6.28, 0.67, 4.2], [9.85, 10.1, 2.39], [6.32, 6.57, 1.18], [7.81, 9.82, 8.61], [3.42, 9.29, 3.5], [10.03, 0.53, 4.75], [3.28, 7.15, 2.22], [9.18, 1.09, 0.88], [4.71, 2.37, 3.76], [7.88, 2.65, 9.79], [2.76, 7.0, 8.41], [5.48, 2.08, 9.64], [1.87, 9.23, 9.03], [1.39, 8.88, 2.17], [4.26, 7.16, 4.3], [3.27, 3.47, 5.18], [5.79, 9.16, 4.08], [2.44, 4.98, 1.35], [6.54, 10.21, 6.4], [3.27, 0.26, 7.84], [9.51, 0.61, 9.27], [3.41, 4.47, 7.68], [7.13, 10.37, 1.96], [2.56, 2.84, 2.98], [3.27, 2.51, 9.01], [5.97, 4.21, 8.41], [8.16, 9.73, 4.52], [6.4, 6.66, 3.71], [6.56, 8.71, 10.53], [8.57, 6.15, 0.49], [1.13, 4.1, 5.74], [0.33, 6.22, 4.97], [7.43, 1.45, 7.92], [10.32, 8.91, 5.66]], "Zr": [[1.46, 2.54, 0.47], [4.41, 6.53, 10.35], [3.84, 8.9, 6.42], [6.45, 2.18, 1.56], [5.08, 1.97, 6.7], [8.03, 8.04, 2.33], [4.74, 4.69, 2.48], [9.18, 4.91, 8.92], [5.41, 4.92, 5.59], [9.25, 3.56, 1.49], [10.12, 2.23, 6.97]]}}, "density": {"method": "The volume that VASP's r²SCAN gave after the learned potential's quench.", "known_error": "Against 31 measured amorphous metals it was 3% high on average, and its root-mean-square error in a change was 9%.", "g_per_cm3": 8.56}}